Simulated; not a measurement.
{"formula": "HfNbO4", "space_group": "I4_1md", "property": "phonon spectrum", "method": {"name": "harmonic phonons by finite displacements in r²SCAN", "program": "The DFT code for the forces and phonopy 4.13 for the interpolation, with our own scripts for the force constants and sums", "known_error": "In our tests of r²SCAN on magnetic insulators, mostly with a U, the highest optical frequency at Γ, without any longitudinal shift, was typically 1% from the measured one and at worst 35% (17 crystals), and the entropy, which lacks the spins' part, up to 22% too low (4)."}, "notes": ["The force constants are from frozen waves at 6 distinct wavevectors, on a superlattice that is at least 11 Å across.", "Its magnetic state has less symmetry than its space group, as has any distortion that comes with it, which can split modes, and where it makes two kinds of one named point, the softer is listed.", "The sums over the modes are given whether or not the crystal survives to each temperature, and leave out anharmonicity, thermal expansion and the spins' part.", "An instability between the calculated wavevectors could be missed, as could a weak one to a uniform strain.", "The Debye temperature is that of a Debye spectrum with the same mean frequency, and can lie far from the usual one, which rests on the sound waves.", "A negative frequency is an imaginary one.", "Wavevectors q are in the reciprocal axes of the conventional cell.", "The values leave out spin–orbit coupling.", "The remaining notes are on the crystal's structure and ground state.", "r²SCAN can choose the wrong magnetic order, or give one to a crystal that really has none."], "caution": "Some of these results are doubtful; see the notes after them.", "structure": {"cell": {"a": 6.786, "c": 6.414}, "sites": [["Hf", "4a", 0, 0, 0], ["Nb", "4a", 0, 0, 0.5034], ["O", "8b", 0, 0.2944, 0.4991], ["O", "8b", 0, 0.3047, 0.0039]], "relaxed_in": "r²SCAN", "starting_structure": "a calculated one from the Alexandria database"}, "values": {"has_imaginary_modes": false, "highest_frequency_cm-1": 802, "optical_frequencies_at_gamma_cm-1": [81, 83, 85, 121, 130, 164, 182, 185, 188, 200, 201, 232, 241, 248, 262, 275, 278, 372, 382, 389, 394, 435, 445, 458, 458, 469, 469, 537, 537, 592, 677, 679, 790], "frequencies_at_zone_boundary_cm-1": {"q = (1/2, 1/2, 0)": [38, 67, 93, 98, 104, 106, 156, 157, 180, 183, 198, 203, 222, 224, 261, 262, 295, 296, 315, 329, 350, 351, 356, 367, 450, 458, 485, 487, 498, 499, 564, 564, 664, 667, 758, 763], "q = (0, 0, 1)": [43, 48, 49, 65, 85, 101, 172, 173, 190, 218, 224, 236, 253, 257, 258, 261, 274, 274, 304, 327, 333, 335, 361, 364, 450, 450, 467, 467, 492, 511, 542, 543, 640, 659, 741, 759], "q = (1/2, 0, 1/2)": [60, 79, 88, 111, 123, 138, 170, 172, 173, 204, 207, 217, 219, 228, 236, 243, 264, 274, 318, 332, 341, 366, 383, 396, 404, 428, 455, 467, 496, 534, 540, 576, 660, 692, 720, 741]}, "dispersion_cm-1": {"(ζ, 0, 0)": {"ζ = 0": [0, 0, 0, 81, 83, 85, 121, 130, 164, 182, 185, 188, 200, 201, 232, 241, 248, 262, 275, 278, 372, 382, 389, 394, 435, 445, 458, 458, 469, 469, 537, 537, 592, 677, 679, 790], "ζ = 1/2*": [-9, 51, 80, 93, 100, 115, 159, 164, 172, 187, 193, 207, 242, 250, 254, 259, 279, 284, 292, 313, 342, 360, 372, 380, 435, 463, 466, 467, 494, 524, 544, 564, 657, 675, 687, 792], "ζ = 1": [43, 48, 49, 65, 85, 101, 172, 173, 190, 218, 224, 236, 253, 257, 258, 261, 274, 274, 304, 327, 333, 335, 361, 364, 450, 450, 467, 467, 492, 511, 542, 543, 640, 659, 741, 759]}, "(ζ, ζ, 0)": {"ζ = 0": [0, 0, 0, 81, 83, 85, 121, 130, 164, 182, 185, 188, 200, 201, 232, 241, 248, 262, 275, 278, 372, 382, 389, 394, 435, 445, 458, 458, 469, 469, 537, 537, 592, 677, 679, 790], "ζ = 1/4*": [28, 68, 84, 89, 101, 105, 137, 146, 149, 157, 181, 207, 241, 245, 248, 252, 255, 275, 289, 300, 355, 366, 376, 379, 441, 449, 474, 476, 479, 515, 547, 580, 599, 673, 676, 802], "ζ = 1/2": [38, 67, 93, 98, 104, 106, 156, 157, 180, 183, 198, 203, 222, 224, 261, 262, 295, 296, 315, 329, 350, 351, 356, 367, 450, 458, 485, 487, 498, 499, 564, 564, 664, 667, 758, 763]}, "(0, 0, ζ)": {"ζ = 0": [0, 0, 0, 81, 83, 85, 121, 130, 164, 182, 185, 188, 200, 201, 232, 241, 248, 262, 275, 278, 372, 382, 389, 394, 435, 445, 458, 458, 469, 469, 537, 537, 592, 677, 679, 790], "ζ = 1/2*": [31, 50, 85, 93, 135, 147, 153, 174, 177, 196, 204, 214, 222, 225, 226, 251, 256, 302, 308, 332, 344, 365, 376, 379, 398, 398, 457, 484, 494, 499, 538, 539, 602, 693, 720, 738], "ζ = 1": [43, 48, 49, 65, 85, 101, 172, 173, 190, 218, 224, 236, 253, 257, 258, 261, 274, 274, 304, 327, 333, 335, 361, 364, 450, 450, 467, 467, 492, 511, 542, 543, 640, 659, 741, 759]}}, "density_of_states": {"bin_width_cm-1": 50, "percent_of_modes": [1, 10, 7, 11, 12, 10, 6, 9, 5, 9, 5, 4, 1, 4, 3, 2, 0]}, "mean_frequency_cm-1": 332, "mean_frequency_by_element_cm-1": {"Hf": 146, "Nb": 208, "O": 409}, "debye_temperature_of_the_mean_frequency_K": 637, "widest_gap_cm-1": 0, "zero_point_energy_meV_per_atom": 61.7, "vibrational_free_energy_meV_per_atom": {"50 K": 61, "100 K": 60, "200 K": 49, "298 K": 31, "600 K": -61, "1000 K": -239}, "vibrational_entropy_J_per_K_mol_atoms": {"50 K": 1.7, "100 K": 5.6, "200 K": 14.1, "298 K": 21.2, "600 K": 36.5, "1000 K": 48.7}, "isochoric_heat_capacity_J_per_K_mol_atoms": {"50 K": 3.3, "100 K": 8.6, "200 K": 16.0, "298 K": 19.7, "600 K": 23.3, "1000 K": 24.3}, "isochoric_specific_heat_at_298_K_J_per_g_K": 0.352, "mean_on_site_force_constant_N_per_m": {"Hf": 315, "Nb": 301, "O": 187}, "rms_displacement_along_one_axis_at_298_K_Å": null, "rms_displacement_along_one_axis_at_0_K_Å": null, "rms_displacement_by_axis_at_298_K_Å": null}, "ground_state": {"method": "r²SCAN", "program": "dft", "energy_above_hull_meV_per_atom": 87, "magnetic_order": "antiferromagnetic"}, "notes_on_the_results": {"notes": ["With so small a gap the electrons are smeared by 0.15 eV, as a metal's are, which can put some of them across it.", "The band gap in r²SCAN is too small for Born charges, so the LO–TO splitting is left out near Γ, and the top of each band of modes may be too low. So may the highest frequency, and any gap between the bands may be too wide or not be real.", "No mode is imaginary at the wavevectors that were calculated. Between them the interpolation dips to 15i cm⁻¹ in a few modes, which is probably its own error. Calculated directly at q = (2/5, 0, 0), where it gave 15i, the lowest mode is 27 cm⁻¹.", "The zone's boundary is listed only where a wave doubles the cell. The softest mode there has 56% of its kinetic energy on Hf, 31% on Nb and 13% on O.", "The spectrum has no gap wider than 6 cm⁻¹.", "The displacements are unsettled and may be far off, and the sums at 50 to 200 K are less sure than the rest, since they rest on the longest waves, which the interpolation makes too soft.", "The forces are those of its calculated antiferromagnetic order at 0 K.", "The dispersion's lines are in the reciprocal axes of the conventional cell, and run from Γ up to the wave that doubles the primitive cell. A point with * is interpolated, which is least sure for the lowest branches, and can make a real mode imaginary. The moments make some equivalent directions unlike. Each line is only one of those, and its indices don't say which. Here the interpolation may well make the lowest modes too soft. Without the LO–TO splitting, its longitudinal modes may be too low at ζ = 0, and any interpolated point is less sure.", "The remaining notes are on the crystal's structure and ground state.", "Against the structure on which the magnetic orders were first compared, the lowest one's relaxation strains the crystal by up to 1.0% and shifts atoms by up to 0.07 Å.", "Without a U, the gap in r²SCAN of a compound with moments on an open d shell can be several times too narrow."]}, "run_times": {"this_property": ["r²SCAN single point, 191 runs (spin-polarised): from 98 s (24 atoms, 240 k-points) to 18 min (120 atoms, 48 k-points) on 16 vCPUs (AMD EPYC), summing to 14 h.", "r²SCAN single point, 11 runs (120 atoms, 48 k-points, spin-polarised): 6.7 to 11 min each on 32 vCPUs (AMD EPYC), summing to 91 min.", "phonopy, phonon spectrum and thermal properties from given force constants (12 atoms): 2 s on 4 vCPUs (AMD EPYC).", "phonopy, phonon density of states from given force constants (12 atoms): 2 s on 4 vCPUs (AMD EPYC).", "phonopy, phonon dispersion from given force constants (12 atoms): 2 s on 4 vCPUs (AMD EPYC).", "Together these used 277 vCPU-hours."]}}